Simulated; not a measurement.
{"formula": "BaNb2F12", "space_group": "P1", "property": "band gap under pressure", "method": {"name": "r²SCAN, from cells of slightly less and more volume with the shape and atoms relaxed, at 0 K", "program": "dft", "known_error": "In our tests of r²SCAN on nine mostly stiff crystals without moments, the gap's dE/d ln V was on average 1.0 eV from the measured one and its dE/dP 7 meV per GPa, though a soft crystal's error per GPa can be many times that."}, "notes": ["The remaining notes are on the crystal's structure and ground state.", "The gap of a halide in r²SCAN is typically 25 to 35% too narrow, by our tests."], "caution": "Some of these results are doubtful; see the notes after them.", "values": {"gap_slope_with_pressure_meV_per_GPa": -31.5, "gap_slope_with_log_volume_eV": 0.55, "least_direct_gap_slope_with_log_volume_eV": 0.55, "hydrostatic_bulk_modulus_GPa": 17.3}, "structure": {"cell": {"a": 5.683, "b": 5.68, "c": 8.769, "alpha": 79.09, "beta": 85.63, "gamma": 62.79}, "sites": [["Ba", "1a", 0, 0, 0], ["Nb", "1a", 0.3573, 0.2681, 0.2209], ["Nb", "1a", 0.3333, 0.4605, 0.6364], ["F", "1a", 0.0032, 0.7093, 0.5547], ["F", "1a", 0.124, 0.1261, 0.2978], ["F", "1a", 0.2249, 0.6231, 0.261], ["F", "1a", 0.6496, 0.1953, 0.751], ["F", "1a", 0.4478, 1.0128, 0.0743], ["F", "1a", 0.279, 0.6889, 0.7812], ["F", "1a", 0.3731, 0.2385, 0.4745], ["F", "1a", 0.547, 0.4095, 0.0618], ["F", "1a", 0.5361, 0.5908, 0.5058], ["F", "1a", 0.7065, 0.0223, 0.2833], ["F", "1a", 1.1684, 0.2578, 0.7583], ["F", "1a", 1.0705, 0.4709, 0.0599]], "relaxed_in": "r²SCAN", "starting_structure": "a calculated one from the Open Quantum Materials Database"}, "ground_state": {"method": "r²SCAN", "program": "dft", "energy_above_hull_meV_per_atom": 26, "band_gap_eV": 5.46, "magnetic_order": "none"}, "notes_on_the_results": {"notes": ["With 2% less and more volume (steps of 0.02 in ln V), and the shape and atoms relaxed, the pressure changes by +0.36 and −0.33 GPa, which is a bulk modulus of 17.3 GPa. Each 1% of volume changes a by 0.44%, b by 0.39% and c by 0.11%, and the angles too.", "The r²SCAN gap changes by −11 meV when squeezed and by +11 meV when stretched, so dE/d ln V is 0.55 eV and dE/dP is −31.5 meV per GPa.", "The gap stays direct, so the least direct gap has nearly the same slope.", "A slope of under 1 eV in the volume is within the method's error, so even its sign is unsure.", "The remaining notes are on the crystal's structure and ground state.", "The crystal's relaxation moved far from the starting structure."]}, "run_times": {"this_property": ["r²SCAN relaxation in a fixed cell, 11 runs (15 atoms, 168 k-points): from 35 s (4 steps) to 1.7 min (6 steps) on 16 vCPUs (AMD EPYC), summing to 9.8 min.", "r²SCAN single point with band energies, 3 runs (15 atoms, 40 k-points, bands at 94 k-points): 9 to 15 s each on 16 vCPUs (AMD EPYC), summing to 39 s.", "Together these used 2.8 vCPU-hours."]}}